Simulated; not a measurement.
{"formula": "LiAl(PO4)(OH)", "space_group": "P-1", "property": "phonon spectrum", "method": {"name": "harmonic phonons by finite displacements in r²SCAN", "program": "The DFT code for the forces and phonopy 4.13 for the interpolation, with our own scripts for the force constants and sums", "known_error": "In our tests of r²SCAN on insulators without moments, the highest optical frequency at Γ, without any longitudinal shift, was typically 1.3% from the measured one (91 crystals) and the entropy at 298 K 1.2% (62), with nine in ten within about 6 and 4%, but one soft polar mode was 30% too low."}, "notes": ["The force constants are from frozen waves at 12 distinct wavevectors, on a superlattice that is at least 13 Å across.", "The LO–TO splitting is from Born charges and ε∞ found by perturbation theory with r²SCAN.", "The optical frequencies at Γ are without the shift of the longitudinal modes.", "The sums over the modes are given whether or not the crystal survives to each temperature, and leave out anharmonicity and thermal expansion.", "An instability between the calculated wavevectors could be missed, as could a weak one to a uniform strain.", "The Debye temperature is that of a Debye spectrum with the same mean frequency, and can lie far from the usual one, which rests on the sound waves.", "The dispersion's lines are in the reciprocal axes of the conventional cell, and run from Γ up to the wave that doubles the primitive cell. A point with * is interpolated, which is least sure for the lowest branches, and can make a real mode imaginary. At ζ = 0 the longitudinal modes have their shift for that direction.", "Wavevectors q are in the reciprocal axes of the conventional cell.", "The remaining notes are on the crystal's structure and ground state.", "The gap in r²SCAN is typically 20 to 30% too narrow, by our tests."], "values": {"has_imaginary_modes": false, "highest_frequency_cm-1": 3573, "optical_frequencies_at_gamma_cm-1": [142, 181, 196, 198, 204, 247, 259, 282, 295, 299, 316, 323, 326, 329, 357, 361, 375, 398, 402, 414, 418, 426, 452, 468, 478, 493, 497, 524, 545, 582, 594, 596, 602, 622, 627, 642, 659, 809, 813, 999, 1002, 1045, 1055, 1057, 1076, 1088, 1111, 1181, 1195, 3543, 3550], "highest_longitudinal_frequency_at_gamma_cm-1": 3573, "frequencies_at_zone_boundary_cm-1": {"q = (0, 0, 1/2)": [103, 123, 128, 158, 175, 180, 196, 203, 251, 257, 275, 275, 287, 294, 314, 325, 338, 364, 366, 389, 402, 416, 417, 445, 453, 465, 472, 496, 507, 512, 517, 522, 579, 586, 614, 616, 624, 630, 655, 658, 814, 818, 999, 1004, 1045, 1050, 1070, 1081, 1129, 1132, 1198, 1219, 3544, 3551], "q = (1/2, 0, 0)": [122, 134, 152, 159, 195, 206, 230, 246, 258, 263, 276, 284, 293, 312, 323, 325, 329, 340, 345, 362, 387, 414, 418, 422, 444, 466, 468, 481, 501, 510, 526, 546, 570, 588, 598, 601, 624, 639, 662, 695, 807, 820, 999, 1022, 1040, 1052, 1069, 1076, 1093, 1167, 1186, 1214, 3548, 3568], "q = (1/2, 0, 1/2)": [122, 124, 134, 188, 207, 214, 227, 241, 245, 254, 287, 293, 294, 316, 319, 329, 332, 344, 366, 385, 398, 402, 419, 426, 445, 451, 469, 483, 491, 493, 525, 529, 558, 592, 610, 613, 620, 653, 654, 669, 817, 821, 1005, 1008, 1046, 1052, 1072, 1079, 1104, 1170, 1194, 1204, 3550, 3565], "q = (0, 1/2, 0)": [125, 144, 169, 186, 190, 213, 222, 228, 244, 260, 266, 285, 301, 312, 319, 320, 331, 340, 357, 364, 376, 395, 402, 415, 442, 457, 467, 505, 506, 526, 528, 539, 579, 586, 597, 613, 616, 629, 647, 685, 817, 835, 992, 1000, 1036, 1061, 1066, 1089, 1109, 1173, 1186, 1210, 3543, 3555], "q = (0, 1/2, 1/2)": [126, 134, 160, 161, 203, 212, 224, 227, 256, 261, 276, 277, 290, 294, 319, 329, 339, 341, 365, 382, 384, 393, 428, 436, 442, 456, 471, 474, 494, 514, 535, 537, 565, 588, 596, 608, 635, 637, 661, 679, 812, 827, 997, 999, 1038, 1056, 1067, 1069, 1102, 1157, 1193, 1234, 3544, 3552], "q = (1/2, 1/2, 1/2)": [153, 160, 177, 198, 223, 233, 244, 251, 255, 260, 271, 280, 289, 296, 319, 333, 343, 357, 367, 374, 392, 395, 406, 434, 449, 458, 466, 472, 472, 489, 540, 551, 585, 596, 606, 611, 617, 625, 652, 665, 809, 816, 1002, 1006, 1030, 1041, 1087, 1097, 1126, 1133, 1202, 1209, 3550, 3558], "q = (1/2, 1/2, 0)": [166, 180, 192, 207, 209, 219, 236, 237, 248, 260, 278, 281, 295, 315, 316, 323, 343, 350, 361, 376, 383, 388, 398, 413, 434, 468, 472, 475, 487, 510, 512, 550, 579, 590, 619, 622, 622, 638, 641, 665, 810, 822, 999, 1006, 1022, 1052, 1088, 1101, 1106, 1159, 1185, 1217, 3548, 3559]}, "dispersion_cm-1": {"(ζ, 0, 0)": {"ζ = 0": [0, 0, 0, 142, 181, 198, 199, 204, 247, 259, 282, 296, 299, 316, 326, 329, 331, 358, 362, 375, 398, 402, 418, 425, 426, 455, 478, 493, 494, 520, 545, 553, 594, 596, 601, 622, 622, 642, 648, 665, 810, 813, 1002, 1018, 1045, 1055, 1059, 1080, 1111, 1177, 1186, 1195, 3543, 3572], "ζ = 1/4*": [84, 93, 137, 147, 188, 201, 219, 236, 243, 260, 274, 278, 283, 311, 323, 333, 341, 347, 348, 384, 387, 406, 412, 425, 451, 454, 475, 480, 497, 516, 545, 550, 565, 586, 600, 613, 628, 636, 659, 685, 809, 816, 1001, 1018, 1042, 1055, 1069, 1078, 1100, 1172, 1187, 1205, 3545, 3570], "ζ = 1/2": [122, 134, 152, 159, 195, 206, 230, 246, 258, 263, 276, 284, 293, 312, 323, 325, 329, 340, 345, 362, 387, 414, 418, 422, 444, 466, 468, 481, 501, 510, 526, 546, 570, 588, 598, 601, 624, 639, 662, 695, 807, 820, 999, 1022, 1040, 1052, 1069, 1076, 1093, 1167, 1186, 1214, 3548, 3568]}, "(0, ζ, 0)": {"ζ = 0": [0, 0, 0, 142, 181, 197, 200, 204, 247, 259, 282, 295, 299, 316, 324, 327, 329, 358, 362, 387, 400, 402, 414, 418, 426, 467, 478, 493, 494, 521, 545, 565, 583, 596, 602, 609, 622, 635, 642, 659, 813, 843, 999, 1002, 1045, 1055, 1058, 1088, 1111, 1175, 1195, 1196, 3543, 3555], "ζ = 1/4*": [80, 88, 151, 182, 187, 192, 205, 215, 247, 257, 269, 281, 292, 303, 311, 328, 338, 357, 360, 371, 394, 407, 415, 421, 432, 458, 473, 491, 510, 524, 539, 542, 576, 593, 599, 607, 624, 637, 643, 673, 815, 839, 994, 1002, 1041, 1054, 1062, 1098, 1104, 1175, 1184, 1208, 3543, 3555], "ζ = 1/2": [125, 144, 169, 186, 190, 213, 222, 228, 244, 260, 266, 285, 301, 312, 319, 320, 331, 340, 357, 364, 376, 395, 402, 415, 442, 457, 467, 505, 506, 526, 528, 539, 579, 586, 597, 613, 616, 629, 647, 685, 817, 835, 992, 1000, 1036, 1061, 1066, 1089, 1109, 1173, 1186, 1210, 3543, 3555]}, "(0, 0, ζ)": {"ζ = 0": [0, 0, 0, 142, 181, 198, 201, 204, 256, 259, 282, 295, 299, 316, 325, 329, 339, 361, 368, 381, 402, 409, 418, 421, 426, 463, 478, 481, 493, 514, 534, 545, 582, 596, 597, 622, 626, 642, 655, 665, 813, 821, 1000, 1002, 1045, 1055, 1067, 1079, 1111, 1147, 1195, 1219, 3543, 3551], "ζ = 1/4*": [65, 73, 104, 145, 172, 193, 201, 203, 257, 263, 275, 287, 294, 298, 311, 329, 347, 364, 373, 386, 398, 408, 413, 432, 446, 463, 475, 485, 498, 513, 529, 535, 587, 589, 599, 618, 623, 649, 650, 660, 814, 819, 999, 1004, 1045, 1052, 1069, 1080, 1117, 1142, 1196, 1219, 3543, 3551], "ζ = 1/2": [103, 123, 128, 158, 175, 180, 196, 203, 251, 257, 275, 275, 287, 294, 314, 325, 338, 364, 366, 389, 402, 416, 417, 445, 453, 465, 472, 496, 507, 512, 517, 522, 579, 586, 614, 616, 624, 630, 655, 658, 814, 818, 999, 1004, 1045, 1050, 1070, 1081, 1129, 1132, 1198, 1219, 3544, 3551]}}, "density_of_states": {"bin_width_cm-1": 200, "percent_of_modes": [9, 31, 24, 11, 5, 15, 2, 0, 0, 0, 0, 0, 0, 0, 0, 0, 0, 4]}, "mean_frequency_cm-1": 655, "mean_frequency_by_element_cm-1": {"Li": 372, "Al": 418, "H": 1757, "P": 664, "O": 537}, "debye_temperature_of_the_mean_frequency_K": 1257, "widest_gap_cm-1": 2307, "branch_groups": [{"branches": 40, "range_cm-1": [0, 695], "kinetic_energy_percent": {"O": 60, "Li": 15, "Al": 15}}, {"branches": 2, "range_cm-1": [807, 852], "kinetic_energy_percent": {"H": 85, "O": 10}}, {"branches": 10, "range_cm-1": [992, 1235], "kinetic_energy_percent": {"O": 56, "P": 23, "H": 19}}, {"branches": 2, "range_cm-1": [3542, 3573], "kinetic_energy_percent": {"H": 94}}], "zero_point_energy_meV_per_atom": 121.8, "vibrational_free_energy_meV_per_atom": {"50 K": 122, "100 K": 121, "200 K": 117, "298 K": 108, "600 K": 52, "1000 K": -72}, "vibrational_entropy_J_per_K_mol_atoms": {"50 K": 0.2, "100 K": 1.7, "200 K": 6.5, "298 K": 11.4, "600 K": 23.8, "1000 K": 34.9}, "isochoric_heat_capacity_J_per_K_mol_atoms": {"50 K": 0.8, "100 K": 3.9, "200 K": 10.4, "298 K": 14.6, "600 K": 20.4, "1000 K": 22.7}, "isochoric_specific_heat_at_298_K_J_per_g_K": 0.899, "mean_on_site_force_constant_N_per_m": {"Li": 64, "Al": 323, "H": 274, "P": 1060, "O": 390}, "rms_displacement_along_one_axis_at_298_K_Å": {"Li": 0.115, "Al": 0.061, "H": 0.137, "P": 0.056, "O": 0.075}, "rms_displacement_along_one_axis_at_0_K_Å": {"Li": 0.086, "Al": 0.043, "H": 0.125, "P": 0.037, "O": 0.053}, "rms_displacement_by_axis_at_298_K_Å": {"Li": {"a": 0.107, "b": 0.097, "c": 0.14}, "Al": {"a": 0.063, "b": 0.061, "c": 0.06}, "H": {"a": 0.131, "b": 0.157, "c": 0.135}, "P": {"a": 0.054, "b": 0.055, "c": 0.06}, "O": {"a": 0.072, "b": 0.074, "c": 0.077}}}, "structure": {"cell": {"a": 5.032, "b": 5.192, "c": 7.037, "alpha": 106.55, "beta": 109.33, "gamma": 97.93}, "sites": [["Li", "2i", 0.2508, 0.6088, 0.1837], ["Al", "1a", 0, 0, 0], ["Al", "1b", 0, 0, 0.5], ["H", "2i", 0.3407, 0.0703, 0.347], ["P", "2i", 0.3255, 0.6411, 0.7674], ["O", "2i", 0.1211, 0.673, 0.8905], ["O", "2i", 0.139, 0.9594, 0.2746], ["O", "2i", 0.2611, 0.7902, 0.6047], ["O", "2i", 0.3034, 0.3319, 0.6611], ["O", "2i", 0.3562, 0.2392, 0.0724]], "relaxed_in": "r²SCAN", "starting_structure": "a measured one from the Crystallography Open Database"}, "ground_state": {"method": "r²SCAN", "program": "dft", "energy_above_hull_meV_per_atom": 0, "magnetic_order": "none"}, "notes_on_the_results": {"notes": ["The zone's boundary is listed only where a wave doubles the cell. The softest mode there has 57% of its kinetic energy on O, 23% on P and 12% on Al, and moves the atoms mostly along a."]}, "run_times": {"this_property": ["r²SCAN single point, 369 runs: from 4 s (18 atoms, 128 k-points) to 66 s (72 atoms, 32 k-points) on 16 vCPUs, summing to 99 min.", "r²SCAN DFPT permittivity and Born charges with their ground state (18 atoms, 72 k-points, further k-points of its own for the field's response): 13 s on 16 vCPUs (AMD EPYC).", "phonopy, phonon spectrum and thermal properties from given force constants (18 atoms): 34 s on 4 vCPUs (Intel Xeon).", "phonopy, phonon density of states from given force constants (18 atoms): 17 s on 4 vCPUs (Intel Xeon).", "phonopy, phonon dispersion from given force constants (18 atoms): 1 s on 4 vCPUs (Intel Xeon).", "Together these used 26 vCPU-hours."]}}